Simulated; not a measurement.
{"formula": "BeZnSn2As4", "space_group": "I-4", "property": "orbital make-up of the electronic states", "method": {"name": "r²SCAN, with Löwdin's projections of the states", "program": "our DFT code", "known_error": "In our tests on 61 crystals, our DFT code and VASP agreed within 0.05 eV on a centre and 1 point on a share nine times in ten, but another choice of orbitals often changes a share by 10 to 60% of itself, and typically moves a centre by 0.1 eV, or by 0.3 for an early metal's d and 0.7 for a metal's p."}, "notes": ["Our DFT code projects the states on free atoms' orbitals, made orthogonal by Löwdin's method, and our own script averages over energy, so counts and shares are approximate.", "A shell's centre is the mean energy of the middle 80% of its filled states, over all its element's atoms, and its marks are the means around their 10% and 90% points. Its count includes its share of the bonds, so a formally empty shell has one too.", "In our tests against measurement (in arXiv:1505.05245 and arXiv:2007.11150), r²SCAN put the d states of Zn and Cd 1.6 to 3.2 eV too high.", "Energies are from the valence-band top, and states are counted down to −17 eV. A shell may have gaps between its marks, so its centre is a mean and needn't be a level. Weight in a distant band can pull a mark far out, and the centre too.", "The shares of the highest filled and the lowest empty state are means over any states that are degenerate with them. Those within 0.3 eV can differ, since a flatter band nearby can outweigh that state.", "The rest of the states lies in shells that aren't named, such as most elements' outer s, or in no orbital, as between the atoms. Most metals' empty p shells aren't projected on, so their neighbours' counts and shares take in part of that weight.", "These states are calculated without spin–orbit coupling, which would split Sn 5p.", "The remaining notes are on the crystal's structure and ground state.", "With spin–orbit coupling a gap in r²SCAN is usually too narrow, so it needn't be nearer the real one than the gap without."], "values": {"filled_shells": {"Zn 3d": {"electrons_per_atom": 10.0, "centre_eV": -6.98, "lower_mark_eV": -7.3, "upper_mark_eV": -6.6}, "Sn 5s": {"electrons_per_atom": 1.3, "centre_eV": -7.96, "lower_mark_eV": -12.2, "upper_mark_eV": -5.1}, "Sn 5p": {"electrons_per_atom": 2.2, "centre_eV": null, "lower_mark_eV": null, "upper_mark_eV": -1.6}, "As 4s": {"electrons_per_atom": 1.6, "centre_eV": -11.0, "lower_mark_eV": -12.3, "upper_mark_eV": -6.0}, "As 4p": {"electrons_per_atom": 3.8, "centre_eV": -2.93, "lower_mark_eV": -6.3, "upper_mark_eV": -1.0}}, "shares_within_0.3_eV_of_the_valence_band_top_percent": {"As 4p": 84, "Sn 5p": 6, "Zn 3d": 2, "As 4s": 1, "the rest": 6}, "shares_within_0.3_eV_of_the_conduction_band_bottom_percent": {"As 4p": 36, "Sn 5s": 27, "As 4s": 14, "Sn 5p": 6, "the rest": 15}, "shares_of_the_highest_filled_state_percent": {"As 4p": 87, "Sn 5p": 5, "Zn 3d": 2, "As 4s": 1, "the rest": 6}, "shares_of_the_lowest_empty_state_percent": {"Sn 5s": 27, "As 4s": 27, "As 4p": 26, "the rest": 20}}, "structure": {"cell": {"a": 5.73, "c": 11.554}, "sites": [["Be", "2a", 0, 0, 0], ["Zn", "2c", 0, 0.5, 0.25], ["Sn", "2b", 0, 0, 0.5], ["Sn", "2d", 0, 0.5, 0.75], ["As", "8g", 0.2119, 0.2363, 0.1197]], "relaxed_in": "r²SCAN", "starting_structure": "a calculated one from the Open Quantum Materials Database"}, "ground_state": {"method": "r²SCAN", "program": "our DFT code", "energy_above_hull_meV_per_atom": 5, "magnetic_order": "none"}, "notes_on_the_results": {"notes": ["Part of Sn 5p lies far down, among the s bands, which pull its lower mark down to −11.3 eV, and can pull its centre too, which comes out at −4.23 eV, so neither is given as a value.", "The remaining notes are on the crystal's structure and ground state.", "At its size, the gap in r²SCAN is typically 20 to 40% too narrow, by our tests, and can be under half the real one."]}, "run_times": {"this_property": ["Our DFT code, r²SCAN single point with density of states (8 atoms, 6×6×6 k-mesh, 11×11×11 k-mesh for the density of states): 19 s on 16 vCPUs (AMD EPYC)."]}}